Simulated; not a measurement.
{"formula": "K2Tl3InCl6", "space_group": "C2/m", "property": "band gap", "method": {"name": "HSE06, without phonons or spin–orbit coupling, but for the values that name the coupling", "program": "dft", "known_error": "In our tests on 150 semiconductors to which it gave 1 to 4 eV, HSE06 missed the measured gap by 0.3 eV on average, and was up to about 1 eV too narrow in ionic ones."}, "notes": ["The change that spin–orbit coupling makes to the gap is from HSE06 made self-consistent with it.", "In our tests on five halides of Tl or Pb, HSE06's gap with the coupling was 0.4 to 1.0 eV narrower than the measured one.", "Coordinates of k are in the reciprocal axes of the conventional cell."], "values": {"band_gap_eV": 3.06, "gap_type": "direct", "valence_top_at": "zone-boundary point k = (0.5, 0.5, 0)", "conduction_bottom_at": "zone-boundary point k = (0.5, 0.5, 0)", "least_direct_gap_eV": 3.06, "band_gap_with_spin_orbit_eV": 2.93, "least_direct_gap_with_spin_orbit_eV": 2.93}, "structure": {"cell": {"a": 19.467, "b": 4.437, "c": 8.98, "beta": 103.28}, "sites": [["K", "4i", 0.3324, 0, 0.1647], ["Tl", "2a", 0, 0, 0], ["Tl", "4i", 0.3346, 0, 0.6662], ["In", "2c", 0, 0, 0.5], ["Cl", "4i", 0.1681, 0, 0.5936], ["Cl", "4i", 0.1688, 0, 0.0795], ["Cl", "4i", 0.495, 0, 0.2494]], "relaxed_in": "r²SCAN+rVV10", "starting_structure": "a calculated one from the Alexandria database"}, "ground_state": {"method": "r²SCAN+rVV10", "program": "dft", "energy_above_hull_meV_per_atom": 46, "band_gap_eV": 2.54, "band_gap_with_spin_orbit_eV": 2.41, "magnetic_order": "none"}, "notes_on_the_results": {"notes": ["The valence bands are as high at a point near k = (0, 0.5, 0), to within 0.01 eV."]}, "run_times": {"this_property": ["HSE06 single point with band energies, 2 runs (12 atoms): 8 s (10 k-points, bands at 2 k-points) and 15 s (30 k-points, bands at 3 k-points) on 16 vCPUs (AMD EPYC).", "HSE06+SOC single point with band energies (12 atoms, 10 k-points, bands at 2 k-points): 45 s on 16 vCPUs (AMD EPYC).", "Together these used 18 vCPU-minutes."]}}